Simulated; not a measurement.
{"title": "A matched pair for the selective deposition of Ru: Ru(EtCp)₂, with Si(nBu)(OH)₃ as the inhibitor, on Ru(0001) and on SiOCH", "precursor": "Ru(EtCp)₂ [bis(ethylcyclopentadienyl)ruthenium]", "inhibitor": "Si(nBu)(OH)₃ [butyltrihydroxysilane]", "co-reactant": "H₂ [hydrogen]", "series": ["Selective deposition: Ru(EtCp)₂ [bis(ethylcyclopentadienyl)ruthenium], after each inhibitor, on two surfaces. The first is bare Ru(0001), and the second is methylated amorphous SiO₂ (a model of SiOCH), with 2.8 Si–CH₃ and 1.4 OH per nm²"], "method": "Plane-wave PAW DFT, on periodic slabs. Learned potentials quenched any glass and proposed the poses and paths, and r²SCAN+rVV10 refined the lowest, so it gives the structures, bond lengths and charges. The other functionals' energies are single points on those structures, with hybrids only where the slab has a gap. A lower pose or path may exist, and only a few sorts of first reaction were searched. On a layer those were up to three sorts at what is left of the surface, and one attack on the inhibitor.", "known_errors": "Such calculations failed our test of whether they predict a measured selectivity. A kinetic rule, which we fixed beforehand, turned their energies into a call of growth on one surface, on the other, or with no selectivity. It was right for 22 of 50 published cases (44%), where always saying “no selectivity” is right for 25. Of the 25 selective cases it got 6 and had 3 backwards, and it called 9 of the other 25 selective. Where all the functionals agreed it was right for 19 of 38. On 24 further cases it got 11, as does that same guess. This tests the slabs, the energies and that rule together, and says nothing of any one energy's accuracy. The simpler comparisons of rates that are given here weren't tested themselves, and neither they nor the methods' agreement should be read as a forecast of whether or where a film grows. Each surface is one small, ideal patch, which is taken to stay as it is. A rate is that of the most reactive site that was found, however scarce, so a face with few such sites can seem as reactive as one with many. Steps, grain boundaries, dirt, later reactions, the precursor's decomposition in the gas and the growth of nuclei are left out, so a ratio of first steps' rates isn't a film's selectivity. This method's transition states missed our check against measurements: r²SCAN+rVV10 put 18 of 19, mostly of small molecules on silicon and metals, lower against the gas than experiments do, and was off by 0.38 eV on average (76% of their mean size, or 3.7 decades in a rate at 250 °C), and rev-vdW-DF2 by 0.30 eV (59%). A second check judged r²SCAN+rVV10's mean errors by pass marks that we fixed beforehand. Its measurements are mostly of small molecules, and its desorptions mostly of weakly bound ones, near 200 K. The 55 free-energy barriers to desorption from metals were 22% off, mostly too high, which passes, but is no better than guessing one value for all (rev-vdW-DF2 was 30% off, mostly too low, and misses). Without Au and Ag r²SCAN+rVV10's error is 32%, which would miss. The 31 on bare oxides and graphite were 18% off, which passes (rev-vdW-DF2 was 29% off, and misses). The 20 prefactors of desorption were 1.5 decades off, mostly too high, which only just passes, but is no better than guessing one value for all. The 16 free-energy barriers to a first reaction on metals were 26% off, mostly too low, which misses (rev-vdW-DF2 was 26% off, mostly too low, and misses). The 14 free-energy barriers to a layer's decomposition on metals were 51% off, mostly too high, which misses, and is no better than guessing one value for all (rev-vdW-DF2 was 50% off, and misses). The worst was four times too high, in a perfect layer that left its fragments no free site, and 3 more layers gave no value. The 10 chances that a precursor reacts at a collision were 4.2 decades off, too high in 8, which misses, and is no better than guessing one value for all (rev-vdW-DF2 was 4.0 decades off, too high in 8, and misses). About half of those references are our estimates from the dose that saturates a face, whereas the calculation is for its best site. The 12 chances that H₂ or CH₄ reacts at a collision with a metal were 1.6 decades off, too high in 12, which passes (rev-vdW-DF2 was 1.0 decades off, too high in 10, and passes). The 43 full layers' densities were 27% off, which misses. On metals the outcome was right for 42 of 43 molecules that react on heating, and 18 of 27 that leave whole, which misses. Another 5 of its slowest cases hadn't ended. No rate was checked for a precursor of Mo, Ru or Hf, on a native oxide, or for any precursor on a layer. The SiOCH slab may not be in its lowest form. ", "definitions": "Energies are electronic ones, in eV, with no zero-point term. A binding energy, a top and a reaction energy count from the surface and the molecule apart, and are negative where they lie lower. A reaction's top is its highest saddle, or what stands in for one, and its products may lie higher still. Its barrier is that top above the whole molecule's bound state, as it's given. No barrier was searched between that state and the gas or a path's start, so the desorption barrier is taken as the binding's size. A reaction's values are those of the site where its path was followed, and its product may lie lower at another. A table of the fastest reaction's rates takes each method's own fastest at each temperature. But on a layer each reaction's way in from the gas was followed too, and gives the top where it's the harder step. A layer's loss counts from the intact layer, with any co-reactant apart. It's that of one of the better-held molecules, so a weaker one may go sooner, and the last ones later. A method that has no value for it is given r²SCAN+rVV10's in the fates. Those and the uptakes are a freshly dosed layer's, before any co-reactant. A star marks what is bound to the surface, and ·H a molecule or ligand that has taken up a hydrogen.", "rates": {"about": "Rates are by transition-state theory, from each named method's energies on r²SCAN+rVV10's structures, with a value for each temperature. The spread is the range of the methods' logarithms. rev-vdW-DF2 and optB88-vdW are close kin, so their agreement shows little. Gases are ideal, with their translation, rigid rotation, symmetry number and spin. Calculated vibrations are r²SCAN+rVV10's harmonic ones, of the whole molecule and of the surface's light atoms that it engages. A small imaginary one counts as real, and any under 50 cm⁻¹ is raised to that. Estimated vibrations come from a rule of ours, which turns a gas's rigid motions into soft vibrations and is fitted to calculated ones, so their prefactors are only typical ones. On 919 calculated states, most of them outside that fit, it misses the free energy's thermal part by 12% on average (about 13-fold in a rate at 280 °C), and by far more with bulky ligands, so it's shifted to match a like calculated state where there is one. For a bulky precursor that is bonded or reacting on an insulator's layer, that shift instead comes from fits of ours to how tightly its structure is held, made on about 4,000 calculated states. With each face left out in turn, they miss those states' thermal part by 5% on average (about threefold in a rate at 250 °C). They're less sure in the most crowded states, and at a top that is no saddle. On a conductor's layer the same fits are used, and are less sure, since they were made on insulators. They're corrected there by half of their mean miss on the clean face, for that precursor or else for others. Every site is taken to cover 0.2 nm², to match the calculated one, to ignore its neighbours and to trap each molecule that strikes it while it's empty. Desorption follows from that by detailed balance. “At once” marks a constant over kT/h, about 10¹³ s⁻¹, where this theory fails and no spread is given. A reaction's rate is how fast an unreacted site is converted for good, if that were its only reaction. A product can fall back until its by-product leaves, or until a further step uses it up, which is assumed to take a second. Only the time that a site spends unreacted is counted, so a rate can exceed that step's. A layer's group that leaves as a molecule counts as lost only once it's in the gas. An H atom that splits off an arriving molecule on a metal is assumed not to return. The rate includes the wait for a molecule, so it can't exceed the collisions, and methods that all reach that limit may still differ on the barrier. Tunnelling, other conformers and a weakly bound molecule's free gliding are left out, so the spread isn't the whole error. These are single steps on an ideal face, and not rates of growth.", "celsius": [150, 250, 350], "pressures_Pa": {"precursor": 10, "inhibitor": 100, "co-reactant": 100}}, "surfaces": {"Ru(0001)": {"is": "bare Ru(0001)", "work_function_eV": {"r²SCAN+rVV10": 5.15}}, "SiOCH": {"is": "methylated amorphous SiO₂ (a model of SiOCH), with 2.8 Si–CH₃ and 1.4 OH per nm²", "note": "This is one patch of 1.5 nm² of one glass, whose sites differ from each other and from other patches'. It has strained small rings, and hollows about 5 Å deep. Its methyls are all on top, where a real low-k film also has them inside, and often pores.", "slab's_band_edges_from_the_vacuum_eV": {"r²SCAN+rVV10": {"highest_filled": -7.73, "lowest_empty": -1.43}, "HSE06-D3(BJ)": {"highest_filled": -8.57, "lowest_empty": -1.24}}}}, "precursor_on_the_clean_surfaces": {"Ru(0001)": {"cell": "1.01 nm², 64 atoms before the gas, 3×3 k-points and 510 eV", "doubts": ["Some of these results are doubtful; see the notes after them."], "whole_molecule": {"held_by": "3 bonds between its Ru and the face's Ru and 5 bonds between its C and the face's Ru", "shortest_distances_Å": {"its Ru to the face's Ru": 2.56, "its C to the face's Ru": 2.14}, "its_most_stretched_bond": "Ru–C, by 114%", "bader_charge_of_the_bound_molecule_e": -0.38, "binding_energy_eV": {"r²SCAN+rVV10": -3.15, "rev-vdW-DF2": -2.7, "optB88-vdW": -2.62, "spread": "0.53 eV (17%)"}, "vibrations": "calculated", "desorption": {"log10_prefactor_per_second_at_250_C": 18.1, "log10_rate_constant_per_second": {"r²SCAN+rVV10": [-20.3, -13.0, -8.0], "rev-vdW-DF2": [-15.0, -8.6, -4.3], "optB88-vdW": [-14.0, -7.9, -3.7], "spread": [6.3, 5.1, 4.3]}}}, "fastest_reaction_by_r²SCAN+rVV10_at_250_C": {"equation": "Ru(EtCp)₂ → C₁₄H₁₇Ru* + H*, by C–H scission", "doubts": ["Its top is the highest structure on the lowest way through all that DFT's search calculated, and may be no true saddle.", "Some of these results are doubtful; see the notes after them."], "sort": "scission of one of its C–H bonds", "lengths_at_its_top_Å": {"C–H, parting": 1.44}, "bader_charge_of_the_gas's_atoms_at_its_end_e": -0.59, "reaction_energy_eV": {"r²SCAN+rVV10": -3.94, "rev-vdW-DF2": -3.44, "optB88-vdW": -3.31, "spread": "0.63 eV (16%)"}, "vibrations": "calculated", "log10_prefactor_per_second_at_250_C": 13.0, "notes_on_the_results": {"doubts": ["An approximate top stands in for its transition state, so its rate is rough.", "On its path the molecule comes near its periodic image, so the values include that contact."]}}, "other_reactions": [{"equation": "Ru(EtCp)₂ → Ru(EtCp)* + EtCp*", "no_result": "DFT followed it, but its top, its product or its rate was unsound, so its values are left out. As calculated it wasn't clearly faster than those that are given, though it might be."}], "notes_on_the_results": {"doubts": ["The bound molecule comes within 2.3 Å of its periodic image, so its energy includes that contact.", "The bound molecule has a bond far longer than in the gas (Ru–C, by 114%), so it's only loosely called whole. Its binding, and the barriers that count from it, are those of a molecule that has already opened or partly come apart."]}}, "SiOCH": {"cell": "1.45 nm², 109 atoms before the gas, 1×1 k-points and 540 eV", "whole_molecule": {"held_by": "no bond or hydrogen bond, going by distances", "shortest_distances_Å": {"its C to the face's H": 2.1}, "bader_charge_of_the_bound_molecule_e": 0.03, "binding_energy_eV": {"r²SCAN+rVV10": -0.84, "rev-vdW-DF2": -0.77, "optB88-vdW": -1.1, "HSE06-D3(BJ)": -0.97, "ωB97M-V": -0.9, "spread": "0.33 eV (39%)"}, "vibrations": "calculated", "desorption": {"log10_prefactor_per_second_at_250_C": 17.3, "log10_rate_constant_per_second": {"r²SCAN+rVV10": [8.6, 10.3, 11.4], "rev-vdW-DF2": [9.3, 10.9, 11.9], "optB88-vdW": [5.5, 7.8, 9.3], "HSE06-D3(BJ)": [7.0, 9.0, 10.3], "ωB97M-V": [7.8, 9.6, 10.8], "spread": [3.8, 3.1, 2.6]}}}, "fastest_reaction_by_r²SCAN+rVV10_at_250_C": {"equation": "O–H* + Ru(EtCp)₂ → O–Ru(EtCp)* + EtCpH", "doubts": ["Some of these results are doubtful; see the notes after them."], "sort": "exchange of its EtCp with the face's O–H", "lengths_at_its_top_Å": {"O–H, parting": 1.24, "H–C, forming": 1.35, "Ru–O, forming": 2.17}, "reaction_energy_with_the_by_product_in_the_gas_eV": {"r²SCAN+rVV10": 1.98, "rev-vdW-DF2": 1.89, "optB88-vdW": 1.57, "HSE06-D3(BJ)": 1.96, "ωB97M-V": 2.02, "spread": "0.45 eV (23%)"}, "desorption_barrier_of_the_by_product_eV": {"r²SCAN+rVV10": 1.73, "rev-vdW-DF2": 1.62, "optB88-vdW": 1.71, "HSE06-D3(BJ)": 1.57, "ωB97M-V": 1.57, "spread": "0.16 eV (9%)"}, "vibrations": "calculated", "log10_prefactor_per_second_at_250_C": 12.2, "notes_on_the_results": {"doubts": ["A stretch of its way has no located saddle, and a higher one may lie there."]}}}}, "inhibitor_on_the_clean_surfaces": {"Ru(0001)": {"cell": "1.01 nm², 64 atoms before the gas, 3×3 k-points and 540 eV", "whole_molecule": {"held_by": "2 bonds between its O and the face's Ru", "shortest_distances_Å": {"its O to the face's Ru": 2.26}, "bader_charge_of_the_bound_molecule_e": -0.01, "binding_energy_eV": {"r²SCAN+rVV10": -1.7, "rev-vdW-DF2": -1.33, "optB88-vdW": -1.43, "spread": "0.37 eV (22%)"}, "vibrations": "calculated", "desorption": {"log10_prefactor_per_second_at_250_C": 19.1, "log10_rate_constant_per_second": {"r²SCAN+rVV10": [-0.4, 3.4, 5.9], "rev-vdW-DF2": [4.0, 6.9, 8.8], "optB88-vdW": [2.8, 5.9, 8.0], "spread": [4.4, 3.5, 2.9]}}}, "fastest_reaction_by_r²SCAN+rVV10_at_250_C": {"equation": "Si(nBu)(OH)₃ → C₄H₁₁O₃Si* + H*, by O–H scission", "doubts": ["Some of these results are doubtful; see the notes after them."], "sort": "scission of its O–H bond", "lengths_at_its_top_Å": {"O–H, parting": 1.32}, "bader_charge_of_the_gas's_atoms_at_its_end_e": -0.88, "reaction_energy_eV": {"r²SCAN+rVV10": -2.53, "rev-vdW-DF2": -2.09, "optB88-vdW": -2.16, "spread": "0.44 eV (17%)"}, "vibrations": "calculated and estimated", "log10_prefactor_per_second_at_250_C": 12.8, "notes_on_the_results": {"doubts": ["Its reaction energy is that of a lower form of the product, to which no way was calculated."]}}, "other_reactions": [{"equation": "Si(nBu)(OH)₃ → Si(nBu)(OH)₂* + OH*", "r²SCAN+rVV10": {"reaction_energy_eV": -1.98}, "notes_on_the_results": {"doubts": ["At 250 °C its product mostly falls back."]}}, {"equation": "Si(nBu)(OH)₃ → C₄H₁₁O₃Si* + H*, by C–H scission", "doubts": ["Some of these results are doubtful; see the notes after them."], "r²SCAN+rVV10": {"reaction_energy_eV": -2.15}, "notes_on_the_results": {"doubts": ["On its path the molecule comes near its periodic image, so the values include that contact.", "Its reaction energy is that of a lower form of the product, to which no way was calculated."]}}]}, "SiOCH": {"cell": "1.45 nm², 109 atoms before the gas, 1×1 k-points and 540 eV", "whole_molecule": {"held_by": "1 hydrogen bond between its O and the face's H and 2 hydrogen bonds between its H and the face's O", "shortest_distances_Å": {"its O to the face's H": 1.71, "its H to the face's O": 1.95}, "bader_charge_of_the_bound_molecule_e": 0.01, "binding_energy_eV": {"r²SCAN+rVV10": -1.12, "rev-vdW-DF2": -1.06, "optB88-vdW": -1.37, "HSE06-D3(BJ)": -1.23, "ωB97M-V": -1.17, "spread": "0.31 eV (28%)"}, "vibrations": "calculated", "desorption": {"log10_prefactor_per_second_at_250_C": 19.8, "log10_rate_constant_per_second": {"r²SCAN+rVV10": [7.8, 10.1, 11.6], "rev-vdW-DF2": [8.5, 10.7, 12.1], "optB88-vdW": [4.8, 7.7, 9.6], "HSE06-D3(BJ)": [6.4, 9.0, 10.7], "ωB97M-V": [7.1, 9.6, 11.2], "spread": [3.7, 3.0, 2.5]}}}, "fastest_reaction_by_r²SCAN+rVV10_at_250_C": {"equation": "Si(nBu)(OH)₃ → C₄H₁₁O₃Si* + H*, by O–H scission, opening one of the face's Si–O bonds", "doubts": ["Some of these results are doubtful; see the notes after them."], "sort": "scission of its O–H bond", "lengths_at_its_top_Å": {"O–H, parting": 1.16, "O–Si, parting": 1.87, "H–O, forming": 1.25, "O–Si, forming": 1.75}, "bader_charge_of_the_gas's_atoms_at_its_end_e": -0.16, "reaction_energy_eV": {"r²SCAN+rVV10": -1.52, "rev-vdW-DF2": -1.19, "optB88-vdW": -1.55, "HSE06-D3(BJ)": -1.59, "ωB97M-V": -1.56, "spread": "0.40 eV (26%)"}, "vibrations": "calculated", "log10_prefactor_per_second_at_250_C": 12.5, "notes_on_the_results": {"doubts": ["By r²SCAN+rVV10 at 250 °C its product mostly falls back, so its rate rests on the assumed further step, and would be higher if that is quicker."]}}, "other_reactions": [{"equation": "O–H* + Si(nBu)(OH)₃ → O–Si(nBu)(OH)₂* + H₂O", "r²SCAN+rVV10": {"reaction_energy_with_the_by_product_in_the_gas_eV": -0.48, "the_same_with_the_product_settled_to_a_lower_form_which_the_rates_do_not_use_eV": -0.63}}, {"equation": "OH* + Si(nBu)(OH)₃ → C₄H₁₁O₃Si* + H₂O", "r²SCAN+rVV10": {"reaction_energy_with_the_by_product_in_the_gas_eV": -0.64}}]}}, "inhibitor_layers": {"Ru(0001)": {"form": "a layer of SiC₄H₁₁O₃ from Si(nBu)(OH)₃, held by O–Ru bonds (Si(nBu)(OH)₃ → SiC₄H₁₁O₃* + ½ H₂)", "molecules_in_the_cell": 8, "molecules_per_nm2": 5.1, "height_Å": 8.7, "bonds_to_the_face": {"O–Ru": {"for_each_molecule": 2.6, "mean_Å": 2.19}}, "share_of_the_face_hidden_from_above": 1.0, "widest_opening_from_above_Å": 0.2, "widest_opening_with_one_missing_Å": 1.7, "energy_of_adding_the_first_eV": {"r²SCAN+rVV10": -1.85, "rev-vdW-DF2": -1.52, "optB88-vdW": -1.66, "spread": "0.33 eV (18%)"}, "loss_by_heat": {"equation": "2 SiC₄H₁₁O₃* → SiC₄H₁₂O₃* + C₄H₉ + SiHO₃*", "doubts": ["Some of these results are doubtful; see the notes after them."], "vibrations": "calculated and estimated", "log10_rate_of_crossing_its_top_per_molecule_per_second": {"r²SCAN+rVV10": [-17.4, -11.4, -7.4], "rev-vdW-DF2": [-16.5, -10.7, -6.8], "optB88-vdW": [-17.3, -11.3, -7.3], "spread": [0.9, 0.7, 0.6]}, "notes_on_the_results": {"doubts": ["By r²SCAN+rVV10 at 250 °C its product mostly falls back, so its rate of crossing is an upper limit on its decomposing by this path.", "In 2 SiC₄H₁₁O₃* → SiC₄H₁₂O₃* + C₄H₉ + SiHO₃* nothing was followed to the gas. Its products lie where the path ended, which may be far above their lowest places. So the molecule may decompose nearly as fast as it crosses that top."]}}}, "SiOCH": {"form": "a layer of SiC₄H₁₁O₃ and H from Si(nBu)(OH)₃, held by O–Si bonds, in which each molecule has opened one of the face's own bonds (Si(nBu)(OH)₃ → SiC₄H₁₁O₃* + H*)", "molecules_in_the_cell": 4, "molecules_per_nm2": 2.8, "height_Å": 4.9, "bonds_to_the_face": {"O–Si": {"for_each_molecule": 1.0, "mean_Å": 1.61}}, "hydrogen_bonds": {"its O–H to the face's O": {"for_each_molecule": 0.8, "mean_Å": 1.91}, "the face's O–H to its O": {"for_each_molecule": 0.2, "mean_Å": 1.91}}, "share_of_the_face_hidden_from_above": 0.91, "widest_opening_from_above_Å": 1.7, "widest_opening_with_one_missing_Å": 3.7, "face's_protons_left_in_the_cell": {"O–H": 6}, "energy_of_adding_the_first_eV": {"r²SCAN+rVV10": -1.63, "rev-vdW-DF2": -1.54, "optB88-vdW": -1.84, "HSE06-D3(BJ)": -1.67, "ωB97M-V": -1.65, "spread": "0.30 eV (18%)"}, "loss_by_heat": {"equation": "C₄H₁₁O₃Si* + H* → C₄H₁₀ + H₂O₃Si*", "reaction_energy_with_the_by_product_in_the_gas_eV": {"r²SCAN+rVV10": -0.46, "rev-vdW-DF2": -0.41, "optB88-vdW": -0.18, "HSE06-D3(BJ)": -0.39, "ωB97M-V": -0.35, "spread": "0.28 eV (61%)"}, "vibrations": "calculated", "log10_rate_per_molecule_per_second": {"r²SCAN+rVV10": [-15.8, -10.3, -6.6], "rev-vdW-DF2": [-16.0, -10.5, -6.8], "optB88-vdW": [-16.8, -11.1, -7.3], "HSE06-D3(BJ)": [-17.7, -11.9, -7.9], "ωB97M-V": [-17.4, -11.6, -7.7], "spread": [1.9, 1.6, 1.3]}}, "loss_by_H₂": {"equation": "C₄H₁₁O₃Si* + H₂ → Si(nBu)(OH)₃ + H*", "reaction_energy_with_the_by_product_in_the_gas_eV": {"r²SCAN+rVV10": 2.42, "rev-vdW-DF2": 2.27, "optB88-vdW": 2.54, "HSE06-D3(BJ)": 2.33, "ωB97M-V": 2.4, "spread": "0.27 eV (11%)"}, "vibrations": "calculated", "log10_rate_per_molecule_per_second": {"r²SCAN+rVV10": [-26.8, -21.0, -17.0], "rev-vdW-DF2": [-26.7, -20.9, -17.0], "optB88-vdW": [-27.0, -21.2, -17.2], "HSE06-D3(BJ)": [-26.8, -20.9, -17.0], "ωB97M-V": [-27.8, -21.8, -17.7], "spread": [1.1, 0.9, 0.7]}}}}, "precursor_on_a_full_layer": {"Ru(0001)": {"cell": "1.57 nm², with 252 atoms in the slab and its layer, 2×2 k-points and a cutoff of 540 eV", "not_searched": ["The clean face's reaction Ru(EtCp)₂ → Ru(EtCp)* + EtCp* wasn't searched here."], "whole_molecule": {"held_by": "no bond or hydrogen bond, going by distances", "shortest_distances_Å": {"its H to an inhibitor's H": 2.3}, "height_of_its_Ru_above_the_undisturbed_layer's_highest_heavy_atom_Å": 2.4, "bader_charge_of_the_bound_molecule_e": 0.01, "binding_energy_eV": {"r²SCAN+rVV10": -0.7, "rev-vdW-DF2": -0.6, "optB88-vdW": -0.87, "spread": "0.27 eV (39%)"}, "vibrations": "estimated", "desorption": {"log10_prefactor_per_second_at_250_C": 18.2, "log10_rate_constant_per_second": {"r²SCAN+rVV10": [11.3, 12.6, "at once"], "rev-vdW-DF2": [12.5, "at once", "at once"], "optB88-vdW": [9.2, 10.9, 12.1], "spread": [3.3, null, null]}}}}, "SiOCH": {"note": "These take the layer as given, though r²SCAN+rVV10 doesn't show it to stay at 250 or 350 °C.", "cell": "1.45 nm², with 189 atoms in the slab and its layer, 1×1 k-points and a cutoff of 540 eV", "whole_molecule": {"held_by": "no bond or hydrogen bond, going by distances", "shortest_distances_Å": {"its H to an inhibitor's H": 2.25}, "height_of_its_Ru_above_the_undisturbed_layer's_highest_heavy_atom_Å": 0.4, "bader_charge_of_the_bound_molecule_e": 0.01, "binding_energy_eV": {"r²SCAN+rVV10": -0.79, "rev-vdW-DF2": -0.77, "optB88-vdW": -1.09, "HSE06-D3(BJ)": -0.82, "ωB97M-V": -0.91, "spread": "0.32 eV (41%)"}, "vibrations": "estimated", "desorption": {"log10_prefactor_per_second_at_250_C": 18.2, "log10_rate_constant_per_second": {"r²SCAN+rVV10": [10.1, 11.7, 12.7], "rev-vdW-DF2": [10.5, 12.0, 13.0], "optB88-vdW": [6.6, 8.8, 10.3], "HSE06-D3(BJ)": [9.8, 11.4, 12.5], "ωB97M-V": [8.8, 10.6, 11.8], "spread": [3.9, 3.2, 2.7]}}}, "fastest_reaction_by_r²SCAN+rVV10_at_250_C": {"equation": "[C₄H₁₀O₃Si]H* + Ru(EtCp)₂ → [C₄H₁₀O₃Si]Ru(EtCp)* + EtCpH, where the inhibitor's group is in square brackets", "sort": "an attack at the inhibitor's own O–H", "lengths_at_its_top_Å": {"O–H, parting": 1.24, "H–C, forming": 1.35, "Ru–O, forming": 2.15}, "reaction_energy_with_the_by_product_in_the_gas_eV": {"r²SCAN+rVV10": 2.14, "rev-vdW-DF2": 2.19, "optB88-vdW": 1.87, "HSE06-D3(BJ)": 2.3, "ωB97M-V": 2.1, "spread": "0.43 eV (20%)"}, "desorption_barrier_of_the_by_product_eV": {"r²SCAN+rVV10": 1.56, "rev-vdW-DF2": 1.52, "optB88-vdW": 1.64, "HSE06-D3(BJ)": 1.4, "ωB97M-V": 1.38, "spread": "0.26 eV (17%)"}, "vibrations": "estimated", "log10_prefactor_per_second_at_250_C": 13.1}, "other_reactions": [{"equation": "O–H* + Ru(EtCp)₂ → O–Ru(EtCp)* + EtCpH", "doubts": ["Its way in between the inhibitors wasn't followed all the way from the gas, and may have a higher point."], "r²SCAN+rVV10": {"reaction_energy_with_the_by_product_in_the_gas_eV": 2.74}}]}}, "precursor_on_a_layer_with_one_molecule_missing": {"SiOCH": {"note": "These take the layer as given, though r²SCAN+rVV10 doesn't show it to stay at 250 or 350 °C.", "cell": "1.45 nm², with 169 atoms in the slab and its layer, 1×1 k-points and a cutoff of 540 eV", "whole_molecule": {"held_by": "no bond or hydrogen bond, going by distances", "shortest_distances_Å": {"its C to the face's H": 2.57}, "height_of_its_Ru_above_the_undisturbed_layer's_highest_heavy_atom_Å": -0.5, "bader_charge_of_the_bound_molecule_e": 0.02, "binding_energy_eV": {"r²SCAN+rVV10": -0.9, "rev-vdW-DF2": -0.81, "optB88-vdW": -1.19, "HSE06-D3(BJ)": -0.96, "ωB97M-V": -1.03, "spread": "0.38 eV (42%)"}, "vibrations": "estimated", "desorption": {"log10_prefactor_per_second_at_250_C": 18.2, "log10_rate_constant_per_second": {"r²SCAN+rVV10": [8.8, 10.7, 11.9], "rev-vdW-DF2": [9.9, 11.5, 12.6], "optB88-vdW": [5.4, 7.9, 9.5], "HSE06-D3(BJ)": [8.1, 10.1, 11.4], "ωB97M-V": [7.3, 9.4, 10.8], "spread": [4.5, 3.6, 3.1]}}}, "fastest_reaction_by_r²SCAN+rVV10_at_250_C": {"equation": "[C₄H₁₀O₃Si]H* + Ru(EtCp)₂ → [C₄H₁₀O₃Si]Ru(EtCp)* + EtCpH, where the inhibitor's group is in square brackets", "doubts": ["Some of these results are doubtful; see the notes after them."], "sort": "an attack at the inhibitor's own O–H", "lengths_at_its_top_Å": {"O–H, parting": 1.24, "H–C, forming": 1.36, "Ru–O, forming": 2.12}, "reaction_energy_with_the_by_product_in_the_gas_eV": {"r²SCAN+rVV10": 1.68, "rev-vdW-DF2": 1.76, "optB88-vdW": 1.44, "HSE06-D3(BJ)": 1.77, "ωB97M-V": 1.67, "spread": "0.33 eV (20%)"}, "desorption_barrier_of_the_by_product_eV": {"r²SCAN+rVV10": 1.62, "rev-vdW-DF2": 1.58, "optB88-vdW": 1.82, "HSE06-D3(BJ)": 1.38, "ωB97M-V": 1.52, "spread": "0.44 eV (27%)"}, "vibrations": "calculated and estimated", "log10_prefactor_per_second_at_250_C": 12.9, "notes_on_the_results": {"doubts": ["Its saddle wasn't followed down to the reactants and the products."]}}, "other_reactions": [{"equation": "O–H* + Ru(EtCp)₂ → O–Ru(EtCp)* + EtCpH", "r²SCAN+rVV10": {"reaction_energy_with_the_by_product_in_the_gas_eV": 2.06}}]}}, "comparison": {"about": "These are calculated steps on ideal slabs, and no forecast of whether or where a film grows, even where the methods agree. A rule that we built on such steps called 22 of 50 published cases of selective deposition rightly (44%), where always saying “no selectivity” gets 25. What follows comes from the same states as the rates above. The precursor's uptake is how often an empty site gains it for at least a second. Where the bound molecule stays that long, every collision is assumed to count, less any that a calculated saddle before that state turns back. Otherwise it's the collisions times the chance of its likeliest reaction that leaves its central atom there. It has a range where a product can fall back or carry that atom off, or where the whole molecule, if it ignored its neighbours, would fill most sites but leaves within a second, as the further step that uses that state up takes a second or no time. Where r²SCAN+rVV10 has a by-product leave within that second, its calculated exit is the further step, and gives no range. By our own criterion the inhibitor stays where a lone molecule takes the layer's form within 100 s at 100 Pa, and then can't return to the gas within a second. A form that loses an H to a metal, or an acidic one to a bare metallic nitride's N or a metal's adsorbed O (whose hop to the metal is assumed), stays instead unless it's over 0.2 eV uphill in free energy, with that H adsorbed or gone as H₂ at 0.1 Pa, and always where we lack the H's energy. The layer is then taken to be complete, unless heat removes one of its molecules, or takes one over the top of a scission on a metal (other than a β hydrogen's), within a second, which may only thin it, and the precursor then has no rate. Nor has it where a form that wouldn't last crosses such a top, or loses one of two fragments other than H, sooner than it returns to the gas. Otherwise, where no form stays the surface is taken to be clean, though a few molecules may still break there, and where only another form does, whose layer wasn't calculated, the precursor has no rate. A layer is full by our own cut-off on what a further molecule gains, and a missing molecule's site is as it was before the inhibitor came. Further bonds, cross-links and reactions of a molecule's leftover ligands are left out, and only a few sorts of loss were searched. A form that has given off a by-product is assumed not to return, though on a hydroxylated oxide it might, by taking a neighbouring OH's proton.", "the_inhibitor's_fate": {"Ru(0001)": {"r²SCAN+rVV10": ["stays", "stays", "stays"], "rev-vdW-DF2": ["stays", "stays", "stays but may not fill its layer"], "optB88-vdW": ["stays", "stays", "stays"]}, "SiOCH": {"r²SCAN+rVV10": ["stays", "doesn't stay", "doesn't stay"], "rev-vdW-DF2": ["has no known fate (its layer's energies and a lone molecule's disagree)", "has no known fate (its layer's energies and a lone molecule's disagree)", "doesn't stay"], "optB88-vdW": ["stays", "has no known fate (its layer's energies and a lone molecule's disagree)", "doesn't stay"], "HSE06-D3(BJ)": ["stays", "doesn't stay", "doesn't stay"], "ωB97M-V": ["stays", "has no known fate (its layer's energies and a lone molecule's disagree)", "doesn't stay"]}}, "log10_of_the_precursor's_uptake_on_Ru(0001)_over_that_on_SiOCH": {"without the inhibitor": {"r²SCAN+rVV10": ["18.8 to 22.8", 18.6, 15.6], "rev-vdW-DF2": ["19.1 to 22.0", 17.8, 15.0], "optB88-vdW": ["14.4 to 18.1", 14.7, 12.4], "spread": [4.7, 3.9, 3.2]}}, "at_250_C": {"the inhibitor": "By r²SCAN+rVV10, on Ru(0001) the inhibitor stays, and on SiOCH it doesn't stay. On Ru(0001) each of its molecules keeps a reactive group on its Si, whose further reactions are left out. On Ru(0001) no rate is given for the layer's loss by H₂. By rev-vdW-DF2, optB88-vdW and ωB97M-V, on SiOCH it has no known fate (its layer's energies and a lone molecule's disagree). The film's own surface is like Ru(0001), so in this model further doses of the inhibitor would fare on the film as they do there.", "without the inhibitor": "By r²SCAN+rVV10, on Ru(0001) the precursor binds by 3.2 eV and stays, and is assumed to be taken up at every collision, which is an upper limit, as any barrier on its way in is left out. On Ru(0001) its bound state already has a bond far longer than in the gas, and so is partly reacted. On SiOCH the precursor is taken up by reacting (O–H* + Ru(EtCp)₂ → O–Ru(EtCp)* + EtCpH), at under 10^-10 s⁻¹. On SiOCH part of that reaction's way has no calculated top, so the rate may be too high. Its calculated uptake is at least tenfold faster on Ru(0001) by all 3 methods."}}, "run_times": {"about": "Measured hours of all the calculations that this pair draws on, most of which other records share. A card is a GPU.", "programs": ["dft", "dft", "PET-MAD-S 1.6.0", "dft-python", "simple-dftd3 1.7"], "r²SCAN+rVV10": {"core_hours": 3771.69, "card_hours": 0.3}, "rev-vdW-DF2": {"core_hours": 412.2}, "optB88-vdW": {"core_hours": 369.93}, "HSE06-D3(BJ)": {"core_hours": 59.07, "card_hours": 0.1}, "ωB97M-V": {"core_hours": 336.35, "card_hours": 0.21}, "searches, and other runs": {"core_hours": 1485.89, "card_hours": 0.3}}}